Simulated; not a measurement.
{"title": "A matched pair for the selective deposition of Mo: Mo(C₆H₆)₂, with no inhibitor, on Mo(110) and on HfO₂", "precursor": "Mo(C₆H₆)₂ [bis(benzene)molybdenum]", "co-reactant": "H₂ [hydrogen]", "series": ["Selective deposition: each precursor, with no inhibitor, on two surfaces. The first is bare Mo(110), and the second is amorphous HfO₂ with 6.7 OH per nm²", "Selective deposition: Mo(C₆H₆)₂ [bis(benzene)molybdenum], with no inhibitor, on two surfaces. The first is bare Mo(110), and the second is each member in turn"], "method": "Plane-wave PAW DFT, on periodic slabs. Learned potentials quenched any glass and proposed the poses and paths, and r²SCAN+rVV10 refined the lowest, so it gives the structures, bond lengths and charges. The other functionals' energies are single points on those structures, with hybrids only where the slab has a gap. A lower pose or path may exist, and only a few sorts of first reaction were searched.", "known_errors": "Such calculations failed our test of whether they predict a measured selectivity. A kinetic rule, which we fixed beforehand, turned their energies into a call of growth on one surface, on the other, or with no selectivity. It was right for 22 of 50 published cases (44%), where always saying “no selectivity” is right for 25. Of the 25 selective cases it got 6 and had 3 backwards, and it called 9 of the other 25 selective. Where all the functionals agreed it was right for 19 of 38. On 24 further cases it got 11, as does that same guess. This tests the slabs, the energies and that rule together, and says nothing of any one energy's accuracy. The simpler comparisons of rates that are given here weren't tested themselves, and neither they nor the methods' agreement should be read as a forecast of whether or where a film grows. Each surface is one small, ideal patch, which is taken to stay as it is. A rate is that of the most reactive site that was found, however scarce, so a face with few such sites can seem as reactive as one with many. Steps, grain boundaries, dirt, later reactions, the precursor's decomposition in the gas and the growth of nuclei are left out, so a ratio of first steps' rates isn't a film's selectivity. This method's transition states missed our check against measurements: r²SCAN+rVV10 put 18 of 19, mostly of small molecules on silicon and metals, lower against the gas than experiments do, and was off by 0.38 eV on average (76% of their mean size, or 3.7 decades in a rate at 250 °C), and rev-vdW-DF2 by 0.30 eV (59%). A second check judged r²SCAN+rVV10's mean errors by pass marks that we fixed beforehand. Its measurements are mostly of small molecules, and its desorptions mostly of weakly bound ones, near 200 K. The 55 free-energy barriers to desorption from metals were 22% off, mostly too high, which passes, but is no better than guessing one value for all (rev-vdW-DF2 was 30% off, mostly too low, and misses). Without Au and Ag r²SCAN+rVV10's error is 32%, which would miss. The 31 on bare oxides and graphite were 18% off, which passes (rev-vdW-DF2 was 29% off, and misses). The 20 prefactors of desorption were 1.5 decades off, mostly too high, which only just passes, but is no better than guessing one value for all. The 16 free-energy barriers to a first reaction on metals were 26% off, mostly too low, which misses (rev-vdW-DF2 was 26% off, mostly too low, and misses). The 14 free-energy barriers to a layer's decomposition on metals were 51% off, mostly too high, which misses, and is no better than guessing one value for all (rev-vdW-DF2 was 50% off, and misses). The worst was four times too high, in a perfect layer that left its fragments no free site, and 3 more layers gave no value. The 10 chances that a precursor reacts at a collision were 4.2 decades off, too high in 8, which misses, and is no better than guessing one value for all (rev-vdW-DF2 was 4.0 decades off, too high in 8, and misses). About half of those references are our estimates from the dose that saturates a face, whereas the calculation is for its best site. The 12 chances that H₂ or CH₄ reacts at a collision with a metal were 1.6 decades off, too high in 12, which passes (rev-vdW-DF2 was 1.0 decades off, too high in 10, and passes). The 43 full layers' densities were 27% off, which misses. On metals the outcome was right for 42 of 43 molecules that react on heating, and 18 of 27 that leave whole, which misses. Another 5 of its slowest cases hadn't ended. No rate was checked for a precursor of Mo, Ru or Hf, on a native oxide, or for any precursor on a layer.", "definitions": "Energies are electronic ones, in eV, with no zero-point term. A binding energy, a top and a reaction energy count from the surface and the molecule apart, and are negative where they lie lower. A reaction's top is its highest saddle, or what stands in for one, and its products may lie higher still. Its barrier is that top above the whole molecule's bound state, as it's given. No barrier was searched between that state and the gas or a path's start, so the desorption barrier is taken as the binding's size. A reaction's values are those of the site where its path was followed, and its product may lie lower at another. A table of the fastest reaction's rates takes each method's own fastest at each temperature. A star marks what is bound to the surface, and ·H a molecule or ligand that has taken up a hydrogen.", "rates": {"about": "Rates are by transition-state theory, from each named method's energies on r²SCAN+rVV10's structures, with a value for each temperature. The spread is the range of the methods' logarithms. rev-vdW-DF2 and optB88-vdW are close kin, so their agreement shows little. Gases are ideal, with their translation, rigid rotation, symmetry number and spin. Calculated vibrations are r²SCAN+rVV10's harmonic ones, of the whole molecule and of the surface's light atoms that it engages. A small imaginary one counts as real, and any under 50 cm⁻¹ is raised to that. Estimated vibrations come from a rule of ours, which turns a gas's rigid motions into soft vibrations and is fitted to calculated ones, so their prefactors are only typical ones. On 919 calculated states, most of them outside that fit, it misses the free energy's thermal part by 12% on average (about 13-fold in a rate at 280 °C), and by far more with bulky ligands, so it's shifted to match a like calculated state where there is one. Where H₂ meets a precursor's fragment, the estimate for a top or an added product is instead the median of the like calculated ones, which misses those by 7% on average. Every site is taken to cover 0.2 nm², to match the calculated one, to ignore its neighbours and to trap each molecule that strikes it while it's empty. Desorption follows from that by detailed balance. “At once” marks a constant over kT/h, about 10¹³ s⁻¹, where this theory fails and no spread is given. A reaction's rate is how fast an unreacted site is converted for good, if that were its only reaction. A product can fall back until its by-product leaves, or until a further step uses it up, which is assumed to take a second. Only the time that a site spends unreacted is counted, unless a reaction's note says otherwise, so a rate can exceed that step's. An H atom that splits off an arriving molecule on a metal is assumed not to return. The rate includes the wait for a molecule, so it can't exceed the collisions, and methods that all reach that limit may still differ on the barrier. Tunnelling, other conformers and a weakly bound molecule's free gliding are left out, so the spread isn't the whole error. These are single steps on an ideal face, and not rates of growth.", "celsius": [150, 250, 350], "pressures_Pa": {"precursor": 10, "co-reactant": 100}}, "surfaces": {"Mo(110)": {"is": "bare Mo(110)", "work_function_eV": {"r²SCAN+rVV10": 4.74}}, "HfO₂": {"is": "amorphous HfO₂ with 6.7 OH per nm²", "note": "This is one patch of 1.2 nm² of one glass, whose sites differ from each other and from other patches'.", "slab's_band_edges_from_the_vacuum_eV": {"r²SCAN+rVV10": {"highest_filled": -5.69, "lowest_empty": -1.4}, "HSE06-D3(BJ)": {"highest_filled": -6.39, "lowest_empty": -1.07}}}}, "precursor_on_the_clean_surfaces": {"Mo(110)": {"cell": "1.12 nm², 64 atoms before the gas, 3×3 k-points and 510 eV", "doubts": ["Some of these results are doubtful; see the notes after them."], "whole_molecule": {"held_by": "3 bonds between its Mo and the face's Mo and 15 bonds between its C and the face's Mo", "shortest_distances_Å": {"its Mo to the face's Mo": 2.44, "its C to the face's Mo": 2.16}, "its_most_stretched_bond": "Mo–C, by 128%", "bader_charge_of_the_bound_molecule_e": -2.13, "binding_energy_eV": {"r²SCAN+rVV10": -4.48, "rev-vdW-DF2": -4.0, "optB88-vdW": -3.71, "spread": "0.77 eV (17%)"}, "vibrations": "calculated"}, "fastest_reaction_by_r²SCAN+rVV10_at_250_C": {"equation": "Mo(C₆H₆)₂ → C₁₂H₁₁Mo* + H*, by C–H scission", "doubts": ["Its top is the highest structure on the lowest way through all that DFT's search calculated, and may be no true saddle.", "Some of these results are doubtful; see the notes after them."], "sort": "scission of one of its C–H bonds", "lengths_at_its_top_Å": {"C–H, parting": 1.58}, "bader_charge_of_the_gas's_atoms_at_its_end_e": -2.71, "reaction_energy_eV": {"r²SCAN+rVV10": -4.9, "rev-vdW-DF2": -4.37, "optB88-vdW": -4.07, "spread": "0.83 eV (17%)"}, "vibrations": "calculated", "log10_prefactor_per_second_at_250_C": 13.2, "notes_on_the_results": {"doubts": ["An approximate top stands in for its transition state, so its rate is rough.", "On its path the molecule comes near its periodic image, so the values include that contact."]}}, "log10_rate_of_the_fastest_reaction_per_site_per_second": {"r²SCAN+rVV10": [4.2, 4.2, 4.1], "rev-vdW-DF2": [4.2, 4.2, 4.1], "optB88-vdW": [4.2, 4.2, 4.1], "spread": [0.0, 0.0, 0.0]}, "notes_on_the_results": {"doubts": ["The bound molecule comes within 2.0 Å of its periodic image, so its energy includes that contact.", "The bound molecule has a bond far longer than in the gas (Mo–C, by 128%), so it's only loosely called whole. Its binding, and the barriers that count from it, are those of a molecule that has already opened or partly come apart."]}}, "HfO₂": {"cell": "1.19 nm², 105 atoms before the gas, 1×1 k-points and 540 eV", "whole_molecule": {"held_by": "no bond or hydrogen bond, going by distances", "shortest_distances_Å": {"its H to the face's Hf": 2.94}, "bader_charge_of_the_bound_molecule_e": 0.03, "binding_energy_eV": {"r²SCAN+rVV10": -1.17, "rev-vdW-DF2": -0.95, "optB88-vdW": -1.24, "HSE06-D3(BJ)": -1.38, "ωB97M-V": -1.28, "spread": "0.43 eV (37%)"}, "vibrations": "calculated", "desorption": {"log10_prefactor_per_second_at_250_C": 16.4, "log10_rate_constant_per_second": {"r²SCAN+rVV10": [3.9, 6.4, 8.0], "rev-vdW-DF2": [6.5, 8.4, 9.7], "optB88-vdW": [3.1, 5.7, 7.4], "HSE06-D3(BJ)": [1.5, 4.4, 6.3], "ωB97M-V": [2.6, 5.3, 7.0], "spread": [5.0, 4.0, 3.4]}}}, "fastest_reaction_by_r²SCAN+rVV10_at_250_C": {"equation": "Mo(C₆H₆)₂ → Mo(C₆H₆)* + C₆H₆", "doubts": ["Some of these results are doubtful; see the notes after them."], "sort": "loss of its C₆H₆ to the gas", "lengths_at_its_top_Å": {"Mo–C, parting": 2.89, "Mo–O, forming": 4.16}, "reaction_energy_with_the_by_product_in_the_gas_eV": {"r²SCAN+rVV10": 0.76, "rev-vdW-DF2": 0.92, "optB88-vdW": 0.68, "HSE06-D3(BJ)": 0.68, "spread": "0.24 eV (32%)"}, "the_same_with_the_product_settled_to_a_lower_form_which_the_rates_do_not_use_eV": {"r²SCAN+rVV10": 0.35, "rev-vdW-DF2": 0.5, "optB88-vdW": 0.32, "HSE06-D3(BJ)": 0.27, "spread": "0.23 eV (66%)"}, "vibrations": "calculated", "log10_prefactor_per_second_at_250_C": 12.7, "notes_on_the_results": {"doubts": ["Another proposed path, which might be lower, came to nothing in DFT.", "One of its bonds parts where no saddle was located, so its saddle is that of another stage.", "Its saddle is very loose, or another motion's."]}}, "log10_rate_of_the_fastest_reaction_per_site_per_second": {"r²SCAN+rVV10": [-7.1, -5.3, -4.4], "rev-vdW-DF2": [-8.5, -6.8, -5.7], "optB88-vdW": [-6.4, -4.2, -3.4], "HSE06-D3(BJ)": [-8.7, -5.0, -4.0], "spread": [2.3, 2.6, 2.3]}, "other_reactions": [{"equation": "O–H* + Mo(C₆H₆)₂ → O–Mo(C₆H₆)(C₆H₆·H)*", "r²SCAN+rVV10": {"reaction_energy_eV": -0.15}, "notes_on_the_results": {"doubts": ["At 250 °C its product mostly falls back.", "A path with a saddle 0.10 eV lower was passed over, for its poorer product or its other stages."]}}]}}, "co_reactant_on_the_clean_surface": {"Mo(110)": {"cell": "1.12 nm², 64 atoms before the gas, 3×3 k-points and 510 eV", "whole_molecule": {"held_by": "2 bonds between its H and the face's Mo", "shortest_distances_Å": {"its H to the face's Mo": 1.88}, "its_most_stretched_bond": "H–H, by 17%", "bader_charge_of_the_bound_molecule_e": -0.17, "binding_energy_eV": {"r²SCAN+rVV10": -0.5, "rev-vdW-DF2": -0.4, "optB88-vdW": -0.35, "spread": "0.15 eV (30%)"}, "vibrations": "calculated", "desorption": {"log10_prefactor_per_second_at_250_C": 14.5, "log10_rate_constant_per_second": {"r²SCAN+rVV10": [10.2, 10.9], "rev-vdW-DF2": [10.3, 11.1, 11.7], "optB88-vdW": [10.9, 11.6, 12.1]}}}, "fastest_reaction_by_r²SCAN+rVV10_at_250_C": {"equation": "H₂ → H* + H*", "sort": "scission of its H–H bond", "lengths_at_its_top_Å": {"H–H, parting": 1.06}, "bader_charge_of_the_gas's_atoms_at_its_end_e": -0.98, "barrier_eV": {"r²SCAN+rVV10": 0.05, "rev-vdW-DF2": 0.07, "optB88-vdW": 0.08, "spread": "0.03 eV"}, "top_eV": {"r²SCAN+rVV10": -0.45, "rev-vdW-DF2": -0.34, "optB88-vdW": -0.27, "spread": "0.18 eV (40%)"}, "reaction_energy_eV": {"r²SCAN+rVV10": -1.62, "rev-vdW-DF2": -1.41, "optB88-vdW": -1.33, "spread": "0.29 eV (18%)"}, "vibrations": "calculated"}, "log10_rate_of_the_fastest_reaction_per_site_per_second": {"r²SCAN+rVV10": [6.3, 6.2, 6.2], "rev-vdW-DF2": [6.3, 6.2, 6.1], "optB88-vdW": [6.2, 6.2, 6.1], "spread": [0.1, 0.0, 0.1]}}}, "co_reactant_on_what_the_precursor_leaves_at_250_C": {"HfO₂": {"the_fragment": "It's the product of Mo(C₆H₆)₂ → Mo(C₆H₆)* + C₆H₆. The fragment is taken as given. By r²SCAN+rVV10 at 250 °C and 10 Pa it forms at 10^-5.3 s⁻¹ for each site. That first reaction has doubts of its own. An atom that is called the face's may be the fragment's.", "cell": "1.19 nm², 118 atoms before the gas, 1×1 k-points and 540 eV", "whole_molecule": {"held_by": "no bond or hydrogen bond, going by distances", "shortest_distances_Å": {"its H to the face's Hf": 3.58}, "bader_charge_of_the_bound_molecule_e": -0.01, "binding_energy_eV": {"r²SCAN+rVV10": -0.14, "rev-vdW-DF2": -0.13, "optB88-vdW": -0.17, "HSE06-D3(BJ)": -0.17, "ωB97M-V": -0.16, "spread": "0.04 eV (29%)"}, "vibrations": "calculated", "desorption": {"log10_prefactor_per_second_at_250_C": 12.9, "log10_rate_constant_per_second": {"r²SCAN+rVV10": [12.4, 12.5, 12.5], "rev-vdW-DF2": [12.4, 12.5, 12.6], "optB88-vdW": [12.0, 12.2, 12.3], "HSE06-D3(BJ)": [12.0, 12.2, 12.3], "ωB97M-V": [12.1, 12.3, 12.4], "spread": [0.4, 0.3, 0.3]}}}, "fastest_reaction_by_r²SCAN+rVV10_at_250_C": {"equation": "Mo(C₆H₆)* + H₂ → MoH(C₆H₆·H)*", "doubts": ["Some of these results are doubtful; see the notes after them."], "sort": "transfer of its hydrogen to the fragment's C₆H₆", "lengths_at_its_top_Å": {"H–H, parting": 0.78, "H–C, forming": 2.78, "Mo–H, forming": 2.59}, "bader_charge_of_the_gas's_atoms_at_its_end_e": -0.46, "barrier_eV": {"r²SCAN+rVV10": 0.42, "rev-vdW-DF2": 0.46, "optB88-vdW": 0.46, "HSE06-D3(BJ)": 0.44, "ωB97M-V": 0.4, "spread": "0.06 eV (14%)"}, "vibrations": "calculated", "log10_prefactor_per_second_at_250_C": 11.2, "notes_on_the_results": {"doubts": ["By r²SCAN+rVV10 at 250 °C its product mostly falls back, so its rate rests on the assumed further step, and would be higher if that is quicker.", "Its path passes through a reacted state 0.2 eV below its product in r²SCAN+rVV10, in which the new bonds aren't yet those of the equation. The reaction may stop there, and that earlier step has no rate of its own here."]}}, "other_reactions": [{"equation": "Mo(C₆H₆)* + H₂ → MoH(C₆H₆)* + H*, with that H on an atom that held the fragment", "doubts": ["Some of these results are doubtful; see the notes after them."], "notes_on_the_results": {"doubts": ["At 250 °C its product mostly falls back.", "Its path passes through a reacted state 1.4 eV below its product in r²SCAN+rVV10, in which the new bonds aren't yet those of the equation. The reaction may stop there, and that earlier step has no rate of its own here."]}}, {"equation": "Mo(C₆H₆)* + H₂ → Mo(H₂)* + C₆H₆, with the co-reactant's H–H bond parted", "doubts": ["Some of these results are doubtful; see the notes after them."], "notes_on_the_results": {"doubts": ["The total spin changes on its way, and that crossing wasn't calculated.", "Its saddle is very loose, or another motion's."]}}]}}, "comparison": {"about": "These are calculated steps on ideal slabs, and no forecast of whether or where a film grows, even where the methods agree. A rule that we built on such steps called 22 of 50 published cases of selective deposition rightly (44%), where always saying “no selectivity” gets 25. What follows comes from the same states as the rates above. The precursor's uptake is how often an empty site gains it for at least a second. Where the bound molecule stays that long, every collision is assumed to count, less any that a calculated saddle before that state turns back. Otherwise it's the collisions times the chance of its likeliest reaction that leaves its central atom there. It has a range where a product can fall back or carry that atom off, or where the whole molecule, if it ignored its neighbours, would fill most sites but leaves within a second, as the further step that uses that state up takes a second or no time. Where r²SCAN+rVV10 has a by-product leave within that second, its calculated exit is the further step, and gives no range.", "log10_of_the_precursor's_uptake_on_Mo(110)_over_that_on_HfO₂": {"r²SCAN+rVV10": ["0.0 to 10.9", 9.5, 8.6], "rev-vdW-DF2": [12.7, 11.0, 9.8], "optB88-vdW": ["0.0 to 9.5", 8.3, 7.5], "spread": [12.7, 2.7, 2.3]}, "at_250_C": "By r²SCAN+rVV10, on Mo(110) the precursor binds by 4.5 eV and stays, and is assumed to be taken up at every collision, which is an upper limit, as any barrier on its way in is left out. On Mo(110) its bound state already has a bond far longer than in the gas, and so is partly reacted. On HfO₂ the precursor is taken up by reacting (Mo(C₆H₆)₂ → Mo(C₆H₆)* + C₆H₆), at about 10^-5 s⁻¹. On HfO₂ part of that reaction's way has no calculated top, so the rate may be too high. On HfO₂ that reaction may have an easier way than the one that is given, so the rate may be too low. Its calculated uptake is at least tenfold faster on Mo(110) by all 3 methods."}, "run_times": {"about": "Measured hours of all the calculations that this pair draws on, most of which other records share. A card is a GPU.", "programs": ["dft", "dft", "PET-MAD-S 1.6.0", "simple-dftd3 1.7"], "r²SCAN+rVV10": {"core_hours": 1204.49}, "rev-vdW-DF2": {"core_hours": 45.47}, "optB88-vdW": {"core_hours": 52.75}, "HSE06-D3(BJ)": {"core_hours": 125.4, "card_hours": 0.01}, "ωB97M-V": {"core_hours": 318.29, "card_hours": 0.02}, "searches, and other runs": {"core_hours": 236.09, "card_hours": 0.27}}}